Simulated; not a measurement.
{"formula": "Au2Sb3Xe2F19", "space_group": "P-1", "property": "surface energy and band edges", "of": {"face": "(1 1 -1)", "termination": "F, with F at 0.31 Å and F at 0.40 Å beneath it as cut"}, "method": {"name": "r²SCAN+rVV10 on a slab, with HSE06 for the band edges that are marked so", "program": "dft", "known_error": "In our tests on ten faces, ionisation energies were on average 0.4 eV off in HSE06 and 0.8 in r²SCAN, and up to 1.1 and 1.7 too low (MgO), and seven faces' affinities 0.3 and 0.4 eV off on average, and up to 0.9 and 1.2; the surface energy is untested."}, "notes": ["Layers, chains or molecules can stay where the learned potential left them, with forces under the limit, so the outer atoms' moves are unsure.", "The cut breaks only long contacts, 3.6 Au–F (2.69 to 2.70 Å) per nm², for the two new faces together.", "The slab is bare and stoichiometric. A learned potential (PET-OMat) chose its cut and starting positions, from which r²SCAN+rVV10 relaxed it, with its middle held. A reconstruction may have been missed.", "The values leave out spin–orbit coupling."], "caution": "The crystal's structure or ground state is in some doubt; see the notes after the results.", "structure": {"cell": {"a": 6.37, "b": 8.586, "c": 9.074, "alpha": 98.62, "beta": 100.2, "gamma": 112.44}, "sites": [["Au", "2i", 0.0332, 0.7168, 0.6507], ["Sb", "1a", 0, 0, 0], ["Sb", "2i", 0.4729, 0.247, 0.6165], ["Xe", "2i", 0.2537, 0.6197, 0.8656], ["F", "1g", 0, 0.5, 0.5], ["F", "2i", 0.0311, 0.9523, 0.7898], ["F", "2i", 0.1419, 0.2413, 0.0206], ["F", "2i", 0.1577, 0.2408, 0.5479], ["F", "2i", 0.2269, 0.7442, 0.3121], ["F", "2i", 0.2941, 0.0003, 0.0738], ["F", "2i", 0.321, 0.004, 0.5822], ["F", "2i", 0.4006, 0.5081, 0.3487], ["F", "2i", 0.4249, 0.273, 0.816], ["F", "2i", 0.4886, 0.2297, 0.4101]], "relaxed_in": "r²SCAN+rVV10", "starting_structure": "a calculated one from the Materials Project", "slab": {"atoms": 130, "thickness_A": 20.0, "surface_cell": {"a": 10.12, "b": 11.52, "gamma": 109.8}}}, "values": {"surface_energy_J_per_m2": 0.17, "ionisation_energy_eV": 8.34, "electron_affinity_eV": 7.36, "ionisation_energy_hse06_eV": 8.7, "electron_affinity_hse06_eV": 7.31, "gap_at_face_eV": 0.98, "tensile_surface_stress_averaged_over_directions_N_per_m": 0.1, "outer_atoms_move_out_from_slab_middle_A": {"F": -0.14}}, "ground_state": {"method": "r²SCAN+rVV10", "program": "dft", "energy_above_hull_meV_per_atom": 1, "magnetic_order": "none"}, "notes_on_the_results": {"notes": ["The remaining notes are on the crystal's structure and ground state.", "In our tests on compounds of Rh, Ir, Pd, Pt or Au with oxygen or a halogen, so narrow a gap in r²SCAN+rVV10 was typically 45 to 65% narrower than HSE06's, which may itself be too wide."]}, "run_times": {"this_property": ["The learned potential PET-OMat, first guess at the structure, which DFT may not use (26 atoms): 12 s on 4 vCPUs (Intel Xeon).", "The learned potential PET-OMat, screening and relaxations of candidate slabs, 5 runs: from 2.0 min (at most 128 atoms, 1 face) to 13 min (at most 128 atoms, 15 faces) on 16 vCPUs, summing to 26 min.", "r²SCAN+rVV10 relaxation in a fixed cell, 6 runs (cell with vacuum): from 47 s (78 atoms, 6 k-points, 7 steps) to 5.8 min (156 atoms, 6 k-points, 8 steps) on 16 vCPUs, summing to 19 min.", "r²SCAN+rVV10 single point, 18 runs: from 23 s (52 atoms, 6 k-points, cell with vacuum) to 10 min (78 atoms, 63 k-points, cell with vacuum) on 16 vCPUs, summing to 41 min.", "r²SCAN+rVV10 single point with band energies, 5 runs: from 5 s (26 atoms, 40 k-points, bands at 1 k-point) to 5.9 min (130 atoms, 9 k-points, bands at 14 k-points, cell with vacuum) on 16 vCPUs, summing to 11 min.", "HSE06 single point with band energies (26 atoms, 40 k-points, bands at 5 k-points): 44 s on 32 vCPUs (Intel Xeon).", "HSE06 single point, 3 runs (cell with vacuum): from 3.6 min (52 atoms, 6 k-points) to 9.1 min (104 atoms, 4 k-points) on 16 vCPUs (Intel Xeon), summing to 17 min.", "Together these used 31 vCPU-hours.", "These runs were for 5 cuts of its faces together."]}}